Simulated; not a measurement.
{"formula": "Pd6PtCu5", "space_group": "P2/m", "property": "relaxed structure and formation energy", "method": {"name": "r²SCAN", "program": "dft", "known_error": "On alloys and other crystals with few anions or none in our tests, it missed measured formation enthalpies by 0.05 eV per atom and volumes by 1.5% on average. Its competing phases and elements may have used any of our builds. Put on one zero, their energies agreed within 0.13 meV per atom in nine of ten, but about one magnetic run in fifty ended in another state."}, "notes": ["A learned potential took the relaxation's first steps, and DFT finished it. No distortion of lower symmetry was looked for, except any that an order of spins or orbitals brings, so the crystal may be unstable against one.", "The values with spin–orbit coupling rest on a further run, with no atom moved. All the others leave it out.", "The hull is built from a list of measured and predicted phases of these elements, in the same method. Most of those were relaxed by a learned potential and then loosely by DFT, which in a few left the potential's cell as it was.", "In our tests the cohesive energies of 22 transition metals missed by 0.4 eV per atom on average, and a compound carries its elements' errors in proportion.", "The states at the Fermi level are averaged over about 0.1 eV.", "A label such as Pd1 counts that element's sites, in the structure's order.", "The formation energy is relative to fcc Pd (ferromagnetic in r²SCAN, unlike the real metal; the moments lower that metal by about 10 meV per Pd atom), fcc Pt and fcc Cu.", "Our list of phases has no other structure of this formula, so none was compared."], "values": {"formation_energy_eV_per_atom": -0.096, "energy_above_hull_meV_per_atom": 20, "cohesive_energy_eV_per_atom": 4.24, "band_gap_eV": 0.0, "states_at_fermi_level_per_eV_per_atom": 0.66, "unenhanced_sommerfeld_coefficient_mJ_per_K2_per_mol_of_atoms": 1.55, "density_g_per_cm3": 11.69, "volume_Å3_per_atom": 13.62, "magnetic_order": "none", "formation_energy_with_spin_orbit_eV_per_atom": -0.096, "band_gap_with_spin_orbit_eV": 0.0, "states_at_fermi_level_with_spin_orbit_per_eV_per_atom": 0.67, "dimensions_of_bonding": 3, "is_polar": false, "nearest_neighbours_Å": {"Pd–Cu": 2.61, "Pd–Pt": 2.68}, "neighbours": {"Pd1": "6 Cu (2 at 2.64, 2 at 2.65 and 2 at 2.67 Å), 4 Pd (1 at 2.67, 2 at 2.72 and 1 at 2.76 Å) and 2 Pt at 2.68 Å [cuboctahedron]", "Pd2": "7 Cu at 2.61 to 2.71 Å, 4 Pd (1 at 2.69, 2 at 2.72 and 1 at 2.74 Å) and 1 Pt at 2.72 Å [cuboctahedron]", "Pt": "8 Pd (4 at 2.68 and 4 at 2.72 Å) and 4 Cu (2 at 2.68 and 2 at 2.72 Å) [cuboctahedron]", "Cu1": "8 Pd (4 at 2.65 and 4 at 2.71 Å), 2 Cu at 2.68 Å and 2 Pt at 2.72 Å [cuboctahedron]", "Cu2": "8 Pd at 2.62 to 2.68 Å, 1 Pt at 2.68 Å and 3 Cu (2 at 2.72 and 1 at 2.81 Å) [cuboctahedron]", "Cu3": "8 Pd (2 at 2.61, 4 at 2.64 and 2 at 2.68 Å) and 4 Cu (1 at 2.68, 2 at 2.72 and 1 at 2.81 Å) [cuboctahedron]"}, "lowest_mixture_of_other_formulas": [{"formula": "PdCu", "space_group": "Pm-3m", "share_of_atoms": 0.667, "formation_energy_eV_per_atom": -0.124, "structure_is_from": "the Materials Project"}, {"formula": "Pd2PtCu", "space_group": "Cmmm", "share_of_atoms": 0.333, "formation_energy_eV_per_atom": -0.102, "structure_is_from": "Alexandria"}], "energy_above_that_mixture_meV_per_atom": 20}, "structure": {"cell": {"a": 4.587, "b": 5.433, "c": 6.565, "beta": 92.4}, "sites": [["Pd", "2i", 0, 0.2543, 0], ["Pd", "4o", 0.3194, 0.2521, 0.6595], ["Pt", "1d", 0.5, 0, 0], ["Cu", "1e", 0.5, 0.5, 0], ["Cu", "2m", 0.177, 0, 0.3307], ["Cu", "2n", 0.1759, 0.5, 0.3303]], "relaxed_in": "r²SCAN", "before_relaxation": {"source": "a calculated one from the Alexandria database", "space_group": "P2/m", "cell": {"a": 4.629, "b": 5.522, "c": 6.639, "beta": 92.81}, "sites": [["Pd", "2i", 0, 0.254, 0], ["Pd", "4o", 0.3216, 0.252, 0.6608], ["Pt", "1d", 0.5, 0, 0], ["Cu", "1e", 0.5, 0.5, 0], ["Cu", "2m", 0.1752, 0, 0.3313], ["Cu", "2n", 0.1751, 0.5, 0.3311]]}}, "notes_on_the_results": {"notes": ["The relaxed crystal is itself among the listed phases, one from Alexandria.", "No lower state came from starting with parallel or opposed spins."]}, "run_times": {"relaxation_and_ground_state": ["The learned potential PET-MAD, first guess at the structure, which DFT may not use (12 atoms): 15 s on 4 vCPUs (AMD EPYC).", "r²SCAN single point, 4 runs (12 atoms): from 12 s (192 k-points, light settings) to 20 s (60 k-points, spin-polarised) on 4 vCPUs (AMD EPYC), summing to 58 s.", "r²SCAN single point, 8 runs: from 9 s (12 atoms, 200 k-points, spin-polarised, light settings) to 27 s (24 atoms, 96 k-points, spin-polarised, light settings) on 16 vCPUs (AMD EPYC), summing to 2.5 min.", "r²SCAN relaxation (12 atoms, 240 k-points, 6 steps): 16 s on 16 vCPUs (AMD EPYC).", "r²SCAN single point with band energies (12 atoms, 288 k-points, bands at 381 k-points): 24 s on 16 vCPUs (AMD EPYC).", "r²SCAN single point with density of states (12 atoms, 126 k-points, 1,008-point k-mesh for the density of states): 12 s on 16 vCPUs (AMD EPYC).", "r²SCAN+SOC single point with density of states (12 atoms, 126 k-points, 1,008-point k-mesh for the density of states): 47 s on 16 vCPUs (AMD EPYC).", "Together these used 72 vCPU-minutes."]}}